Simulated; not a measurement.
{"formula": "La6Pb2C", "space_group": "Fm-3m", "property": "electric field gradients and quadrupole couplings", "method": {"name": "r²SCAN", "program": "dft", "known_error": "These runs use the DFT code's usual PAW data, as the ground state did."}, "notes": ["The gradients are for atoms at rest. Vzz is the tensor's principal value of largest size. A coupling is the size of eQVzz/h, for the isotope's tabulated quadrupole moment Q (Stone, IAEA, INDC(NDS)-0833, 2021).", "Spin–orbit coupling is left out, which can move the gradients at and beside Pb. In our tests it moved some heavy elements' by next to nothing, and Bi's in Bi₂Se₃ by over half.", "The gradients are those of the magnetic state, whose order, uneven filling of the orbitals or slight distortion can give a site a gradient or an asymmetry that the structure's symmetry forbids. Where it makes a site's atoms differ, the largest is given. An NQR line leaves out the hyperfine field of that order, which would split it."], "caution": "Some of these results are doubtful; see the notes after them.", "values": {"sites": {"La": {"Vzz_1e21_V_per_m2": -8.24, "asymmetry": 0.02, "Vzz_axis": "along ⟨100⟩ (towards a neighbouring C)", "isotope": "139La", "quadrupole_coupling_size_MHz": 41.0, "highest_NQR_line_MHz": 8.79}, "Pb": {"Vzz_1e21_V_per_m2": null}, "C": {"Vzz_1e21_V_per_m2": -0.1, "asymmetry": 0.0}}}, "structure": {"cell": {"a": 10.329}, "sites": [["La", "24e", 0.2453, 0, 0], ["Pb", "8c", 0.25, 0.25, 0.25], ["C", "4a", 0, 0, 0]], "relaxed_in": "r²SCAN", "starting_structure": "a calculated one from the Alexandria database"}, "ground_state": {"method": "r²SCAN", "program": "dft", "energy_above_hull_meV_per_atom": 14, "magnetic_order": "antiferromagnetic"}, "notes_on_the_results": {"notes": ["In 10²¹ V/m², Vzz comes out as +0.32 (asymmetry 0.00) at Pb. That isn't given as a value, since it changes much with the k-points.", "Among the atoms of La, Vzz lies along 3 different directions.", "At C, a coarser mesh of k-points may change the gradient by up to a quarter, or by 0.04 × 10²¹ V/m² where it is small.", "The remaining notes are on the crystal's structure and ground state.", "DFT often gives a metal weak moments that the real one lacks, so this one's may not be real.", "In its magnetic order, a distortion shifts atoms by up to 0.02 Å, which is averaged out in the structure that is given."]}, "run_times": {"this_property": ["r²SCAN single point with electric field gradients (18 atoms, 392 k-points, spin-polarised): 91 s on 16 vCPUs (Intel Xeon).", "r²SCAN single point with electric field gradients on a coarser k-mesh as a check, 3 runs (18 atoms, 196 k-points, spin-polarised): 5.0 to 10 min each on 4 vCPUs (Intel Xeon), summing to 21 min.", "r²SCAN search for the lowest filling of the orbitals with electric field gradients on a coarser k-mesh as a check (18 atoms, 196 k-points, spin-polarised): 10 min on 4 vCPUs (Intel Xeon).", "Together these used 2.5 vCPU-hours."]}}